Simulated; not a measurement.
{"formula": "Ta4W5", "space_group": "P-3m1", "property": "electric field gradients and quadrupole couplings", "method": {"name": "r²SCAN", "program": "dft", "known_error": "In our tests on 74 crystals, 83 quadrupole couplings of various elements lay typically 10% from the measured ones, and within 25% four times in five, though small ones can be far off."}, "notes": ["The gradients are for atoms at rest. Vzz is the tensor's principal value of largest size. A coupling is the size of eQVzz/h, for the isotope's tabulated quadrupole moment Q (Stone, IAEA, INDC(NDS)-0833, 2021). A site's number counts its element's sites in the structure's order.", "Spin–orbit coupling is left out, which can move the gradients at and beside Ta and W. In our tests it moved some heavy elements' by next to nothing, and Bi's in Bi₂Se₃ by over half.", "We haven't compared a gradient at W1, W2 and W3 with measurement, so the known error doesn't cover it."], "caution": "Some of these results are doubtful; see the notes after them.", "values": {"sites": {"Ta1": {"Vzz_1e21_V_per_m2": 2.74, "asymmetry": 0.0, "Vzz_axis": "along c (along its bonds to Ta and W)", "isotope": "181Ta", "quadrupole_coupling_size_MHz": 210, "highest_NQR_line_MHz": 45.0}, "Ta2": {"Vzz_1e21_V_per_m2": 1.89, "asymmetry": 0.0, "Vzz_axis": "along c (towards a neighbouring W)", "isotope": "181Ta", "quadrupole_coupling_size_MHz": 145, "highest_NQR_line_MHz": 31.0}, "W1": {"Vzz_1e21_V_per_m2": -2.33, "asymmetry": 0.0}, "W2": {"Vzz_1e21_V_per_m2": -0.54, "asymmetry": 0.0}, "W3": {"Vzz_1e21_V_per_m2": -3.42, "asymmetry": 0.0}}}, "structure": {"cell": {"a": 4.555, "c": 8.36}, "sites": [["Ta", "2c", 0, 0, 0.3295], ["Ta", "2d", "1/3", "2/3", 0.1109], ["W", "1a", 0, 0, 0], ["W", "2d", "1/3", "2/3", 0.4513], ["W", "2d", "1/3", "2/3", 0.7737]], "relaxed_in": "r²SCAN", "starting_structure": "a guess, made by putting other elements into another crystal's structure, and relaxing or resizing it with learned potentials"}, "ground_state": {"method": "r²SCAN", "program": "dft", "energy_above_hull_meV_per_atom": 0, "magnetic_order": "none"}, "notes_on_the_results": {"notes": ["At Ta1, a coarser mesh of k-points changes the gradient by 7%.", "At Ta2, a coarser mesh of k-points changes the gradient by 7%.", "By Löwdin's projections, Ta1's d orbitals hold 4.11 electrons, and dxy + dx²−y² − (dxz + dyz)/2 − dz² is −0.01, with z along the axis of Vzz; Ta2's d orbitals hold 4.07 electrons, and dxy + dx²−y² − (dxz + dyz)/2 − dz² is +0.04, with z along the axis of Vzz. These counts move charge from anions to cations, so they compare only between sites with like neighbours, and to about 0.03 electron. A positive imbalance makes Vzz more positive, but uneven p orbitals, which aren't counted, often outweigh it.", "At W1, W2 and W3, a coarser mesh of k-points may change the gradient by up to a quarter, or by 0.04 × 10²¹ V/m² where it is small.", "The remaining notes are on the crystal's structure and ground state.", "Learned potentials relaxed some other structures of this formula and put them higher, and DFT didn't calculate them, so one may still be lower."]}, "run_times": {"this_property": ["r²SCAN single point with electric field gradients, 2 runs (9 atoms): 9 s (1,536 k-points) and 11 s (3,087 k-points) on 16 vCPUs (AMD EPYC).", "r²SCAN single point (9 atoms, 726 k-points): 16 s on 4 vCPUs (AMD EPYC).", "Together these used 6.4 vCPU-minutes."]}}